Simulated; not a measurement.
{"formula": "Sr2Nb2O7", "space_group": "Cmc2_1", "property": "relaxed structure and ground state", "method": {"name": "BLYP", "program": "dft", "in_general": "The crystal is relaxed with density functional theory in a plane-wave PAW code, using BLYP, a GGA functional, with spin. DFT starts from a learned potential's guess (PET-MAD or PET-OMat) where that lies near the starting structure, and from the starting structure too where the guess goes far. A few collinear magnetic orders are tried wherever a moment survives, and the relaxation keeps the starting symmetry unless such an order lowers it. All this is at 0 K, for perfectly ordered crystals, without zero-point energy, spin–orbit coupling, a Hubbard U or long-range dispersion forces."}, "values": {"volume_Å3_per_atom": 14.76, "density_g_per_cm3": 4.84, "formation_energy_eV_per_atom": -3.096, "band_gap_eV": 2.81, "least_direct_gap_eV": 3.05, "magnetic_order": "none"}, "structure": {"cell": {"a": 3.995, "b": 27.647, "c": 5.881}, "sites": [["Sr", "4a", 0, 0.0504, 0], ["Sr", "4a", 0, 0.2104, 0.4413], ["Nb", "4a", 0, 0.3396, 0.4731], ["Nb", "4a", 0, 0.4411, 1.0053], ["O", "4a", 0, 0.0488, 0.5436], ["O", "4a", 0, 0.1501, 0.0094], ["O", "4a", 0, 0.2872, 0.6845], ["O", "4a", 0, 0.3014, 0.2157], ["O", "4a", 0, 0.3901, 0.8062], ["O", "4a", 0, 0.4073, 0.3123], ["O", "4a", 0, 0.4914, 0.771]], "relaxed_in": "BLYP", "starting_structure": "a measured one from the Crystallography Open Database", "before_relaxation": {"space_group": "Cmc2_1", "cell": {"a": 3.933, "b": 26.726, "c": 5.683}, "sites": [["Sr", "4a", 0, 0.0516, 0], ["Sr", "4a", 0, 0.2059, 0.437], ["Nb", "4a", 0, 0.3381, 0.4685], ["Nb", "4a", 0, 0.4423, 0.9971], ["O", "4a", 0, 0.05, 0.5283], ["O", "4a", 0, 0.15, 0.0103], ["O", "4a", 0, 0.287, 0.6873], ["O", "4a", 0, 0.299, 0.2033], ["O", "4a", 0, 0.387, 0.8023], ["O", "4a", 0, 0.408, 0.2983], ["O", "4a", 0, 0.493, 0.7493]]}}, "measured": ["Measured at an unlisted temperature: a = 3.933 Å, b = 26.726 Å and c = 5.683 Å (Ishizawa et al., Acta Crystallographica B 31, 1912, 1975; COD 2106522). The relaxed volume is 8.7% larger. In the measured cell, the relaxed fractional coordinates put every atom within 0.13 Å of its measured place."], "notes_on_the_results": {"notes": ["Relaxed Sr₂Nb₂O₇: space group Cmc2_1, 22 atoms in the primitive cell, 14.76 Å³ per atom, 4.84 g/cm³", "Neighbours: Sr1 has 12 O at 2.56 to 3.20 Å [SrO₁₂ cuboctahedron]. Sr2 has 7 O at 2.51 to 3.04 Å [2 more O at 3.51 Å]. Nb1 and Nb2 have 6 O (5 at 1.83 to 2.10 and 1 at 2.41 to 2.43 Å) [NbO₆ octahedron, uneven bonds, angles 77 to 102°]. O1 has 2 Nb at 2.03 Å (160° apart) and 3 Sr (1 at 2.68, 1 at 2.76 and 1 at 3.20 Å). O2 has 2 Nb at 2.03 Å (160° apart) and 2 Sr at 2.75 and 3.04 Å. O3 and O4 have 1 Nb at 1.85 to 1.91 Å and 3 Sr at 2.51 to 2.84 Å. O5 has 2 Nb at 1.83 and 2.41 Å (165° apart) and 2 Sr at 3.15 Å. O6 has 2 Nb at 2.03 and 2.10 Å (144° apart) and 2 Sr at 2.56 Å. O7 has 2 Nb at 1.96 and 2.43 Å (175° apart) and 4 Sr (2 at 2.80 and 2 at 2.91 Å). The shortest Sr–Nb distance is 3.54 Å, Nb–Nb 3.93 Å and Sr–Sr 4.00 Å.", "Formation energy: −3.096 eV per atom, from fcc Sr (space group Fm-3m), bcc Nb (space group Im-3m) and O₂ molecules.", "Magnetism: no moments survive from a start with parallel spins.", "Band gap (BLYP): 2.81 eV, indirect, from a point near k = (0.5, 0, 0.17) to Γ. The least direct gap is 3.05 eV, at Γ. Here k is in the reciprocal axes of the conventional cell."]}, "run_times": {"this_calculation": ["BLYP single point, 2 runs (22 atoms): 25 s (160 k-points) and 35 s (40 k-points, spin-polarised) on 4 vCPUs (AMD EPYC).", "BLYP relaxation (22 atoms, 40 k-points, 9 steps): 57 s on 4 vCPUs (AMD EPYC).", "BLYP single point with band energies (22 atoms, 40 k-points, bands at 63 k-points): 9 s on 16 vCPUs (AMD EPYC).", "BLYP single point with band energies (22 atoms, 40 k-points, bands at 14 k-points): 28 s on 4 vCPUs (AMD EPYC).", "Together these used 12 vCPU-minutes."]}}